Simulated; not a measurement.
{"material": "amorphous SiO₂/largely crystalline HfO₂ with an oxide layer of 75% W and 25% Na", "family": "dipole layers between amorphous silica and largely crystalline hafnia", "design": {"dopant": "W", "codopant": "Na", "share": 25}, "added_cations_1e14_per_cm2": {"Na": 1.81, "W": 5.44}, "method": "Learned potentials made this structure. NEP89 quenched the two films, and PET-MAD relaxed them, and then, with every mass set to 25 u, melted the middle of the stack at 5000 K, held it at 3200 K for 4.5 ps, cooled it to 1400 K in 9 ps and then to 100 K, and relaxed it. r²SCAN at 500 eV (PAW, Γ point, dipole correction) then relaxed it for up to 12 steps, towards 0.12 eV/Å. Atoms tagged 0 stayed where the potentials put them, and those tagged 2 moved as one body. The undoped stacks' and crystalline oxides' values were calculated beforehand in the DFT code, with the same PAW files. A threshold shift is the vacuum step of a blank, which is the same stack with a layer of HfO₂, less this stack's.", "check_against_measurements": "This method missed its check: for six elements, differences between mean shifts were 0.32 V off, where 0.25 was allowed and predicting no change gives 0.44. That supports a large change's direction, and not its size. The other quantities are unchecked. No measured shift was compared for Na. No measured shift was compared for W.", "limits": "There is no silicon channel, gate metal or fixed charge, and the layer was put at the interface by hand. The potentials have no explicit long-range electrostatics. PET-MAD's energies favour large dipoles more than r²SCAN's do, so it probably exaggerates differences between layers. The slab's free faces can set its gap. The melt's height is fixed by an assumed volume for each oxide, which the added thickness mostly repeats.", "note": "This is one small glass. Its step scatters from glass to glass by 0.6 to 1.2 V, depending on the layer, so only the mean of many is a prediction. A state's shares are as the DFT code divides it among the atoms, and another division would give other shares.", "zero_of_the_shifts": "The blank only adds HfO₂ to HfO₂, which should shift nothing, yet its vacuum step lies 0.26 ± 0.05 V from that of the stack with no layer, for an unknown cause. So the zero of these shifts is unsure by about that much, and those from the blank were mostly more negative than the measured ones.", "threshold_shift_of_all_cells_V": {"mean": -0.614, "standard_error": 0.08, "cells": 126, "mean_from_the_stack_with_no_layer": -0.355}, "r2SCAN": {"vacuum_step_hafnia_less_silica_eV": -2.134, "slab_gap_eV": 0.912, "highest_filled_state_shares": {"O": 0.93, "Si": 0.05, "Hf": 0.0, "Na": 0.02, "W": 0.0}, "lowest_empty_state_shares": {"O": 0.39, "Si": 0.0, "Hf": 0.07, "Na": 0.0, "W": 0.54}, "threshold_shift_V": 1.158, "largest_force_left_eV_per_angstrom": 0.371, "dopants": {"Na": {"effective_coordination_number": 3.71, "oxygen_bond_angstrom": 2.299, "share_of_its_oxygens_on_Si": 0.67, "share_of_its_oxygens_on_Hf": 0.44}, "W": {"effective_coordination_number": 5.07, "oxygen_bond_angstrom": 1.869, "share_of_its_oxygens_on_Si": 0.17, "share_of_its_oxygens_on_Hf": 0.66}}, "Si_O_Si_bridges": 44, "oxygens_on_one_Si": 8, "O_O_bonds": 0}, "structure_from_the_learned_potentials": {"cell_angstrom": [10.5, 10.5, 30.0], "elements": "O O O O O O Si O Si Si Si O O O O O Si Si Si O O O O O O Si Si Si O O O Si O O O O Si O O O O Si O O O O Si Si O O Si Si O O Si O O O O O Si Si Si Si O O O Si O O O Si O O Hf O O Hf O Hf O O O Hf O Hf O O O O Hf O Hf Hf Hf Hf O O O O O O Hf O O O Hf O Hf O O O O Hf O O Hf Hf O O O Hf O O Hf O Hf O O O Hf Hf O O O Hf Hf O O O O Hf O O Na O Na O O O O O O O O W O O O O O W O O W O O O W W W", "tags": "101110011011010001010010011000100001011110010000100011110011111001010101211122122221221112212111211211222111121122221212211221122111221221112221111111111111111111111111111", "positions_angstrom": [[8.045, 2.575, 10.018], [5.072, 6.774, 6.52], [5.841, 5.686, 9.72], [8.066, 4.279, 11.845], [0.645, 8.337, 12.04], [7.881, 7.636, 6.183], [1.552, 8.604, 6.525], [5.547, 8.199, 10.685], [4.275, 5.288, 9.779], [4.148, 9.952, 6.358], [0.915, 1.955, 12.525], [3.614, 6.472, 10.679], [2.979, 3.093, 6.427], [4.568, 7.532, 12.962], [3.766, 5.393, 8.25], [9.77, 1.144, 8.615], [4.413, 2.364, 6.659], [4.134, 7.803, 11.431], [8.202, 1.289, 9.018], [4.03, 3.837, 10.422], [1.189, 4.68, 8.009], [5.832, 3.13, 6.351], [1.267, 0.369, 12.369], [2.469, 7.542, 7.39], [9.342, 5.638, 5.462], [0.719, 6.768, 11.655], [4.608, 6.674, 14.335], [9.357, 4.074, 5.908], [6.7, 7.83, 8.374], [0.802, 9.751, 7.389], [0.998, 6.549, 10.052], [0.252, 5.694, 8.87], [4.373, 0.968, 5.81], [9.897, 6.681, 7.87], [2.63, 5.498, 5.927], [7.874, 6.791, 10.611], [3.447, 0.871, 8.812], [10.022, 2.394, 11.839], [0.871, 9.873, 9.971], [4.521, 2.479, 12.679], [9.813, 6.107, 12.089], [7.42, 2.819, 6.631], [1.883, 1.278, 8.629], [2.066, 2.732, 11.706], [0.444, 3.66, 5.82], [4.423, 2.023, 8.247], [1.805, 4.212, 6.552], [0.62, 0.262, 8.628], [10.456, 7.589, 15.855], [3.784, 10.035, 7.95], [9.432, 7.019, 6.329], [6.34, 7.835, 6.797], [3.047, 9.014, 11.343], [9.61, 4.907, 9.746], [6.513, 7.167, 9.825], [1.846, 6.09, 12.579], [8.34, 2.939, 5.222], [7.462, 1.465, 7.564], [2.958, 4.132, 13.926], [3.799, 1.117, 10.44], [3.627, 2.543, 11.327], [8.775, 5.492, 11.005], [2.087, 5.484, 14.052], [3.541, 6.37, 6.975], [8.438, 3.956, 7.306], [7.624, 0.029, 9.758], [2.795, 9.296, 5.653], [8.435, 2.671, 11.575], [5.598, 9.187, 6.233], [0.839, 2.368, 14.117], [0.24, 7.899, 5.786], [1.488, 9.572, 11.427], [7.74, 3.038, 22.759], [8.388, 0.21, 18.77], [4.971, 4.767, 19.355], [9.286, 10.422, 14.729], [7.739, 10.039, 22.76], [3.901, 1.284, 23.257], [5.277, 5.193, 14.101], [1.236, 6.534, 24.352], [7.784, 1.286, 24.717], [10.268, 6.536, 22.958], [10.267, 3.035, 22.96], [10.244, 1.234, 18.591], [2.531, 4.784, 24.728], [1.236, 3.034, 24.352], [1.222, 8.24, 20.764], [6.262, 3.296, 18.876], [8.862, 1.318, 21.207], [7.783, 4.786, 24.715], [6.491, 3.033, 24.346], [5.552, 7.442, 15.389], [9.153, 4.785, 23.244], [7.532, 3.005, 20.649], [8.073, 1.698, 14.614], [7.878, 10.134, 20.634], [0.09, 1.284, 24.772], [6.321, 8.342, 20.402], [0.426, 6.472, 18.497], [5.344, 1.283, 24.778], [9.019, 3.394, 14.73], [1.144, 4.935, 20.669], [1.237, 10.033, 24.352], [0.089, 4.785, 24.774], [2.49, 6.537, 22.771], [8.789, 2.854, 19.057], [7.64, 6.587, 20.592], [8.931, 4.725, 21.065], [6.718, 1.437, 18.166], [10.266, 10.034, 22.961], [0.684, 0.308, 20.036], [3.244, 1.332, 21.063], [5.014, 10.034, 22.965], [6.49, 6.533, 24.346], [2.531, 1.287, 24.729], [5.343, 8.283, 24.777], [6.706, 7.351, 16.965], [9.154, 1.284, 23.245], [0.676, 5.125, 14.741], [2.488, 3.038, 22.769], [7.741, 6.538, 22.759], [10.121, 4.566, 19.337], [3.822, 8.192, 21.149], [2.531, 8.286, 24.726], [3.903, 8.284, 23.255], [8.766, 8.259, 21.085], [2.207, 6.632, 20.701], [5.343, 4.784, 24.777], [7.783, 8.285, 24.714], [8.046, 6.035, 16.207], [2.273, 9.968, 20.665], [2.401, 3.107, 20.569], [0.089, 8.283, 24.774], [5.014, 3.034, 22.965], [1.872, 3.425, 16.432], [6.49, 10.033, 24.347], [9.154, 8.284, 23.244], [3.619, 6.65, 19.148], [3.678, 1.82, 15.287], [8.56, 5.984, 18.904], [5.015, 6.533, 22.963], [3.901, 4.784, 23.256], [2.488, 10.04, 22.77], [3.715, 4.712, 21.033], [6.096, 0.186, 11.231], [6.318, 2.833, 14.538], [7.615, 5.025, 14.121], [6.494, 1.135, 20.297], [0.115, 10.054, 17.312], [7.675, 1.678, 12.607], [0.798, 2.876, 19.356], [3.068, 6.519, 14.853], [4.777, 1.249, 17.729], [10.144, 2.063, 16.662], [4.49, 3.848, 16.329], [9.596, 6.609, 17.219], [7.294, 1.203, 16.341], [1.558, 9.78, 14.977], [2.066, 1.256, 17.729], [3.477, 3.41, 18.793], [5.669, 8.902, 17.93], [4.744, 8.191, 19.347], [10.028, 4.681, 17.076], [5.951, 6.454, 18.607], [3.376, 2.239, 17.11], [3.52, 9.491, 19.085], [8.505, 8.122, 17.499], [6.38, 4.912, 20.806], [0.254, 3.425, 15.614], [0.035, 9.478, 15.658], [4.598, 3.352, 14.506]]}, "structure_after_r2SCAN": {"cell_angstrom": [10.5, 10.5, 30.0], "elements": "O O O O O O Si O Si Si Si O O O O O Si Si Si O O O O O O Si Si Si O O O Si O O O O Si O O O O Si O O O O Si Si O O Si Si O O Si O O O O O Si Si Si Si O O O Si O O O Si O O Hf O O Hf O Hf O O O Hf O Hf O O O O Hf O Hf Hf Hf Hf O O O O O O Hf O O O Hf O Hf O O O O Hf O O Hf Hf O O O Hf O O Hf O Hf O O O Hf Hf O O O Hf Hf O O O O Hf O O Na O Na O O O O O O O O W O O O O O W O O W O O O W W W", "tags": "101110011011010001010010011000100001011110010000100011110011111001010101211122122221221112212111211211222111121122221212211221122111221221112221111111111111111111111111111", "positions_angstrom": [[7.968, 2.615, 9.936], [5.072, 6.774, 6.52], [5.861, 5.686, 9.71], [8.025, 4.273, 11.771], [0.606, 8.33, 12.063], [7.881, 7.636, 6.183], [1.552, 8.604, 6.525], [5.532, 8.172, 10.689], [4.303, 5.273, 9.758], [4.148, 9.952, 6.358], [0.891, 1.941, 12.286], [3.611, 6.409, 10.689], [2.979, 3.093, 6.427], [4.521, 7.467, 12.951], [3.766, 5.393, 8.25], [9.77, 1.144, 8.615], [4.413, 2.364, 6.659], [4.12, 7.753, 11.418], [8.202, 1.289, 9.018], [4.092, 3.806, 10.354], [1.189, 4.68, 8.009], [5.832, 3.13, 6.351], [1.284, 0.376, 12.199], [2.469, 7.542, 7.39], [9.342, 5.638, 5.462], [0.686, 6.748, 11.672], [4.565, 6.61, 14.316], [9.357, 4.074, 5.908], [6.7, 7.83, 8.374], [0.802, 9.751, 7.389], [0.984, 6.546, 10.073], [0.252, 5.694, 8.87], [4.373, 0.968, 5.81], [9.897, 6.681, 7.87], [2.63, 5.498, 5.927], [7.882, 6.807, 10.604], [3.447, 0.871, 8.812], [9.988, 2.371, 11.632], [0.86, 9.787, 9.91], [4.532, 2.52, 12.606], [9.783, 6.079, 12.087], [7.42, 2.819, 6.631], [1.883, 1.278, 8.629], [2.063, 2.76, 11.548], [0.444, 3.66, 5.82], [4.423, 2.023, 8.247], [1.805, 4.212, 6.552], [0.62, 0.262, 8.628], [10.312, 7.397, 15.228], [3.784, 10.035, 7.95], [9.432, 7.019, 6.329], [6.34, 7.835, 6.797], [3.019, 8.944, 11.313], [9.61, 4.902, 9.732], [6.518, 7.171, 9.82], [1.79, 6.08, 12.629], [8.34, 2.939, 5.222], [7.462, 1.465, 7.564], [2.904, 4.09, 13.926], [3.813, 1.088, 10.433], [3.638, 2.54, 11.25], [8.76, 5.49, 10.971], [2.053, 5.438, 14.083], [3.541, 6.37, 6.975], [8.438, 3.956, 7.306], [7.674, 0.035, 9.789], [2.795, 9.296, 5.653], [8.386, 2.67, 11.483], [5.598, 9.187, 6.233], [0.823, 2.335, 13.868], [0.24, 7.899, 5.786], [1.476, 9.517, 11.361], [7.45, 2.43, 22.242], [8.174, -0.338, 18.294], [4.775, 4.089, 18.664], [9.306, 10.326, 14.062], [7.45, 9.432, 22.243], [3.612, 0.677, 22.739], [5.213, 5.112, 14.095], [0.946, 5.926, 23.834], [7.494, 0.679, 24.199], [9.978, 5.928, 22.44], [9.977, 2.428, 22.442], [9.951, 0.715, 18.084], [2.241, 4.176, 24.21], [0.946, 2.426, 23.835], [1.024, 7.641, 20.317], [5.951, 2.447, 18.369], [8.631, 0.708, 20.686], [7.493, 4.178, 24.197], [6.201, 2.425, 23.829], [5.56, 7.355, 15.333], [8.864, 4.177, 22.727], [7.204, 2.312, 20.1], [8.071, 1.521, 14.507], [7.694, 9.504, 20.138], [-0.2, 0.676, 24.255], [6.033, 7.693, 20.172], [0.612, 6.335, 17.863], [5.054, 0.675, 24.26], [8.971, 3.346, 14.395], [0.886, 4.411, 20.115], [0.947, 9.425, 23.835], [-0.2, 4.177, 24.256], [2.2, 5.93, 22.253], [8.555, 2.357, 18.622], [7.422, 5.94, 20.096], [8.619, 4.152, 20.603], [6.263, 0.474, 17.686], [9.976, 9.426, 22.444], [0.423, -0.39, 19.383], [2.943, 0.722, 20.566], [4.724, 9.426, 22.447], [6.2, 5.925, 23.828], [2.241, 0.68, 24.212], [5.053, 7.675, 24.26], [6.85, 7.047, 16.762], [8.864, 0.677, 22.727], [0.65, 5.053, 14.808], [2.199, 2.431, 22.252], [7.451, 5.93, 22.242], [9.799, 3.951, 18.919], [3.57, 7.606, 20.632], [2.241, 7.678, 24.209], [3.613, 7.676, 22.738], [8.521, 7.646, 20.589], [2.007, 6.047, 20.096], [5.054, 4.176, 24.26], [7.493, 7.678, 24.197], [8.07, 5.807, 15.844], [2.017, 9.374, 20.111], [2.133, 2.541, 20.121], [-0.201, 7.675, 24.257], [4.725, 2.426, 22.447], [1.668, 3.051, 16.268], [6.201, 9.425, 23.829], [8.864, 7.676, 22.727], [3.558, 6.09, 18.608], [3.548, 1.68, 14.909], [8.605, 5.628, 18.511], [4.725, 5.925, 22.446], [3.612, 4.176, 22.739], [2.199, 9.432, 22.253], [3.472, 4.14, 20.464], [6.112, 0.153, 11.21], [6.287, 2.736, 14.564], [7.48, 4.9, 13.892], [6.225, 0.417, 19.856], [-0.248, 9.765, 16.591], [7.632, 1.68, 12.52], [0.538, 2.262, 18.966], [3.042, 6.463, 14.889], [4.361, 0.545, 17.168], [9.767, 1.779, 16.173], [4.376, 3.56, 16.307], [9.743, 6.363, 16.728], [7.07, 0.607, 15.916], [1.612, 9.632, 14.604], [1.72, 0.711, 17.16], [3.24, 2.704, 18.409], [5.819, 8.638, 17.828], [4.611, 7.637, 18.975], [9.901, 4.332, 16.857], [5.932, 6.018, 18.227], [3.057, 1.726, 16.717], [3.378, 8.898, 18.582], [8.702, 7.77, 17.252], [6.14, 4.23, 20.132], [0.094, 3.242, 15.343], [-0.012, 9.259, 14.949], [4.575, 3.264, 14.431]]}, "run_times": ["melt and quench of 2 cells with the learned potential PET-MAD, 64 runs (171 atoms): 2,325 to 6,696 s each on 4 vCPUs (AMD EPYC, Intel Xeon).", "r²SCAN relaxation, 127 runs (171 atoms): 141 to 1,203 s each on 16 vCPUs (AMD EPYC, Intel Xeon).", "HSE06 single point, 4 runs (171 atoms): 728 to 1,085 s each on 16 vCPUs (AMD EPYC, Intel Xeon)."]}